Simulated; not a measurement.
{"formula": "MoN", "space_group": "P6_3/mmc", "property": "Bader charges", "method": {"name": "r²SCAN, with Bader's analysis of the density", "program": "our DFT code", "known_error": "In our tests on over 100 crystals, our DFT code's and VASP's mean charges of an element differed by 0.01 e in the median, and by about 0.3 e at most, in perchlorates, where our DFT code's match a calculation with all the electrons."}, "notes": ["Sites are numbered by element in the order of the structure's list, and are given only where an element's atoms differ by 0.05 e or more.", "A Bader charge is not an oxidation state: in a salt it's usually smaller, and in an alloy it also counts how the atoms share the space.", "Our own script averages the atoms' charges, and gives any maximum of the density on a bond between two like atoms of a non-metal or metalloid to those atoms.", "Electrons between the atoms, as in an electride, count as an atom's unless the density has a maximum there."], "caution": "The crystal's structure or ground state is in some doubt; see the notes after the results.", "values": {"mean_charges_e": {"Mo": 1.43, "N": -1.43}, "charges_of_unlike_sites_e": {"Mo1": 1.33, "Mo2": 1.53}, "mean_basin_volumes_Å3": {"Mo": 11.0, "N": 9.0}}, "structure": {"cell": {"a": 2.846, "c": 11.391}, "sites": [["Mo", "2a", 0, 0, 0], ["Mo", "2b", 0, 0, 0.25], ["N", "4f", "1/3", "2/3", 0.1301]], "relaxed_in": "r²SCAN", "starting_structure": "a calculated one from the Materials Project"}, "ground_state": {"method": "r²SCAN", "program": "our DFT code", "energy_above_hull_meV_per_atom": 47, "magnetic_order": "none"}, "notes_on_the_results": {"notes": ["The remaining notes are on the crystal's structure and ground state.", "Another structure of this formula, a measured one (COD 1532798) in space group P6_3mc, lies 14 meV per atom below the crystal."]}, "run_times": {"this_property": ["Our DFT code, r²SCAN single point with Bader charges (8 atoms, 1,445 k-points): 8 s on 4 vCPUs (AMD EPYC)."]}}